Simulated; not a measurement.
{"formula": "HfNi5B2", "space_group": "Immm", "property": "orbital make-up of the electronic states", "method": {"name": "r²SCAN, with Löwdin's projections of the states", "program": "our DFT code", "known_error": "In our tests on 61 crystals, our DFT code and VASP agreed within 0.05 eV on a centre and 1 point on a share nine times in ten, but another choice of orbitals often changes a share by 10 to 60% of itself, and typically moves a centre by 0.1 eV, or by 0.3 for an early metal's d and 0.7 for a metal's p."}, "notes": ["Our DFT code projects the states on free atoms' orbitals, made orthogonal by Löwdin's method, and our own script averages over energy, so counts and shares are approximate.", "A shell's centre is the mean energy of the middle 80% of its filled states, over all its element's atoms, and its marks are the means around their 10% and 90% points. Its count includes its share of the bonds, so a formally empty shell has one too.", "Energies are from the Fermi level, and states are counted down to −12 eV, or −17 for Hf 5d and B 2p. A shell may have gaps between its marks, so its centre is a mean and needn't be a level. Weight in a distant band can pull a mark far out, and the centre too.", "Densities of states are of both spins, and are converged to about 5%, except beside narrow peaks and in dips. Those at the Fermi level are averaged over about 0.1 eV, so beside a steep edge they take in its tail.", "The rest of the states lies in shells that aren't named, such as most elements' outer s, or in no orbital, as between the atoms. Most metals' empty p shells aren't projected on, so their neighbours' counts and shares take in part of that weight.", "These states are calculated without spin–orbit coupling, which would split Hf 5d."], "structure": {"cell": {"a": 3.365, "b": 6.094, "c": 8.053}, "sites": [["Hf", "2a", 0, 0, 0], ["Ni", "2d", 0.5, 0, 0.5], ["Ni", "8l", 0, 0.1934, 0.3453], ["B", "4j", 0.5, 0, 0.2498]], "relaxed_in": "r²SCAN", "starting_structure": "a calculated one from the Alexandria database"}, "values": {"filled_shells": {"Hf 5d": {"electrons_per_atom": 3.0, "centre_eV": -3.2, "lower_mark_eV": -7.2, "upper_mark_eV": -0.6}, "Ni 3d": {"electrons_per_atom": 8.8, "centre_eV": -2.45, "lower_mark_eV": -4.6, "upper_mark_eV": -0.9}, "B 2p": {"electrons_per_atom": 2.8, "centre_eV": -4.47, "lower_mark_eV": -6.6, "upper_mark_eV": -1.5}}, "states_at_the_fermi_level_per_eV_per_atom": 0.39, "mean_states_per_eV_per_atom_in_ranges_from_the_fermi_level": {"−1.5 to 0 eV": 1.16, "−0.3 to 0 eV": 0.5, "0 to 0.3 eV": 0.32, "0 to 1.5 eV": 0.5}, "shares_at_the_fermi_level_percent": {"Ni 3d": 67, "Hf 5d": 12, "B 2p": 12, "the rest": 9}, "states_at_the_fermi_level_per_eV_per_atom_of_its_element": {"Hf 5d": 0.37, "Ni 3d": 0.41, "B 2p": 0.18}}, "ground_state": {"method": "r²SCAN", "program": "our DFT code", "energy_above_hull_meV_per_atom": 44, "magnetic_order": "none"}, "notes_on_the_results": {"notes": ["Within 1.5 eV of the Fermi level the density of states, per eV and atom and averaged over about 0.1 eV, is highest (1.98) at −1.25 eV. It stays above half of that from −2.08 to −0.78 eV, which reaches beyond those 1.5 eV. Within 1.5 eV of the Fermi level it is lowest (0.32) at +0.15 eV."]}, "run_times": {"this_property": ["Our DFT code, r²SCAN single point with density of states (8 atoms, 12×12×12 k-mesh, 22×22×22 k-mesh for the density of states): 49 s on 16 vCPUs (AMD EPYC)."]}}